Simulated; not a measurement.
{"formula": "RbSO4F", "space_group": "P-1", "property": "refractive index and optical absorption", "method": {"name": "r²SCAN by independent particles, moved to HSE06's gap, without excitons, local fields, phonons or spin–orbit coupling", "program": "dft", "known_error": "In our tests on 54 crystals with direct gaps over 1.2 eV, it missed the refractive index measured below the gap by 3% on average, while Abbe numbers were about a quarter too high, and absorption near the edge was often only half the measured."}, "notes": ["Local fields, which are strong in a molecule or a molecular ion, would lower the index most along its bonds, and can halve the birefringence.", "Coordinates of k are in the reciprocal axes of the conventional cell.", "The remaining notes are on the crystal's structure and ground state.", "The gap in r²SCAN is typically 20 to 30% too narrow, by our tests."], "structure": {"cell": {"a": 5.497, "b": 5.559, "c": 7.539, "alpha": 100.77, "beta": 105.89, "gamma": 93.71}, "sites": [["Rb", "2i", 0.1065, 0.3406, 0.2413], ["S", "2i", 0.3829, 0.225, 0.7887], ["O", "2i", 0.1652, 0.181, 0.8557], ["O", "2i", 0.3439, 0.3786, 0.6508], ["O", "2i", 0.369, 0.7305, 0.073], ["O", "2i", 0.4311, 0.9491, 0.68], ["F", "2i", 0.2046, 0.8539, 0.5213]], "relaxed_in": "r²SCAN", "starting_structure": "a calculated one from the Materials Project"}, "values": {"refractive_index_at_long_wavelengths": 1.55, "electronic_permittivity": 2.41, "refractive_index_at_589_nm": 1.57, "refractive_index_at_589_nm_by_polarisation": {"at 34° from a": 1.51, "at 18° from b": 1.51, "at 58° from c": 1.68}, "birefringence_at_long_wavelengths": 0.16, "birefringence_at_589_nm": 0.173, "abbe_number": 61, "onset_of_direct_absorption_at_1_per_μm_eV": 5.34, "onset_above_band_gap_eV": 0.12, "onset_of_direct_absorption_at_10_per_μm_eV": 6.54, "direct_absorption_at_589_nm_per_μm": 0, "efficiency_of_an_ideal_solar_cell_0.5_μm_thick_by_direct_absorption_percent": 0.0}, "ground_state": {"method": "r²SCAN", "program": "dft", "energy_above_hull_meV_per_atom": 287, "magnetic_order": "none"}, "notes_on_the_results": {"notes": ["Every transition is moved up by 1.69 eV, which makes the least direct gap 5.22 eV, as in HSE06. That is also its band gap.", "The transition across r²SCAN's least direct gap, at the zone-boundary point k = (0, 0, 0.5), is forbidden or nearly so: its Kane energy 2|p|²/m is under 0.01 eV. No transition at that point up to 3.0 eV higher has a mean Kane energy of 1 eV.", "Some polarisation reaches 1 per μm at 5.32 eV, and each has done so by 6.56 eV. But they don't all reach it at once until 7.01 eV.", "Up to 12 eV, the mean ε₂, smoothed by 0.1 eV, has 5 peaks, of which the lowest in energy and the most prominent are 3.7 at 6.7 eV, 1.1 at 7.7 eV, 2.4 at 10.3 eV and 4.4 at 11.6 eV.", "The onsets share the error of HSE06's gap. In our tests on crystals other than halides to which it gave 4 to 6 eV, HSE06 missed 14 measured band gaps by 0.4 eV on average, nearly always too narrow, and 28 edges of absorption by as much, either way."]}, "run_times": {"this_property": ["HSE06 single point with band energies (14 atoms, 30 k-points, bands at 7 k-points): 15 s on 16 vCPUs (AMD EPYC).", "r²SCAN single point with independent-particle optics (14 atoms, 100 k-points, 92 bands, k·p interpolation between the k-points): 50 s on 4 vCPUs (AMD EPYC).", "r²SCAN single point with independent-particle optics (14 atoms, 100 k-points, 1 k-point for the optics, 26 empty bands): 26 s on 4 vCPUs (AMD EPYC).", "Together these used 9.1 vCPU-minutes."]}}